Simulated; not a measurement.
{"formula": "Ba6RhPdAu2", "space_group": "R3", "property": "orbital make-up of the electronic states", "method": {"name": "r²SCAN, with Löwdin's projections of the states", "program": "our DFT code", "known_error": "In our tests on 61 crystals, our DFT code and VASP agreed within 0.05 eV on a centre and 1 point on a share nine times in ten, but another choice of orbitals often changes a share by 10 to 60% of itself, and typically moves a centre by 0.1 eV, or by 0.3 for an early metal's d and 0.7 for a metal's p."}, "notes": ["Our DFT code projects the states on free atoms' orbitals, made orthogonal by Löwdin's method, and our own script averages over energy, so counts and shares are approximate.", "A shell's centre is the mean energy of the middle 80% of its filled states, over all its element's atoms, and its marks are the means around their 10% and 90% points. Its count includes its share of the bonds, so a formally empty shell has one too.", "Energies are from the Fermi level, and states are counted down to −12 eV, or −17 for Ba 5p. A shell may have gaps between its marks, so its centre is a mean and needn't be a level. Weight in a distant band can pull a mark far out, and the centre too.", "Densities of states are of both spins, and are converged to about 5%, except beside narrow peaks and in dips. Those at the Fermi level are averaged over about 0.1 eV, so beside a steep edge they take in its tail.", "The rest of the states lies in shells that aren't named, such as most elements' outer s, or in no orbital, as between the atoms. Most metals' empty p shells aren't projected on, so their neighbours' counts and shares take in part of that weight.", "The empty d shell of Ba is projected on for the shares, and not for the counts.", "The d shell of Ba is wide enough to take in part of the neighbours' states, so its weight at the Fermi level can be too high.", "These states are calculated without spin–orbit coupling, which would split Au 5d and Ba 5p."], "values": {"filled_shells": {"Ba 5p": {"electrons_per_atom": 6.0, "centre_eV": -14.1, "lower_mark_eV": -14.3, "upper_mark_eV": -13.9}, "Rh 4d": {"electrons_per_atom": 9.1, "centre_eV": -1.61, "lower_mark_eV": -1.8, "upper_mark_eV": -1.4}, "Pd 4d": {"electrons_per_atom": 9.7, "centre_eV": -2.58, "lower_mark_eV": -2.6, "upper_mark_eV": -2.5}, "Au 5d": {"electrons_per_atom": 9.9, "centre_eV": -4.73, "lower_mark_eV": -4.8, "upper_mark_eV": -4.6}}, "states_at_the_fermi_level_per_eV_per_atom": 0.7, "mean_states_per_eV_per_atom_in_ranges_from_the_fermi_level": {"−1.5 to 0 eV": 0.64, "−0.3 to 0 eV": 0.7, "0 to 0.3 eV": 0.53, "0 to 1.5 eV": 1.01}, "shares_at_the_fermi_level_percent": {"Ba 5d": 61, "Rh 4d": 3, "Pd 4d": 1, "Au 5d": 1, "the rest": 34}, "states_at_the_fermi_level_per_eV_per_atom_of_its_element": {"Ba 5d": 0.71, "Rh 4d": 0.2, "Pd 4d": 0.071, "Au 5d": 0.023}}, "structure": {"cell": {"a": 7.965, "c": 22.399}, "sites": [["Ba", "9b", 0.0054, 0.3615, 0], ["Ba", "9b", 0.0312, 0.6855, 0.837], ["Rh", "3a", 0, 0, 0.256], ["Pd", "3a", 0, 0, 0.7542], ["Au", "3a", 0, 0, 0.0738], ["Au", "3a", 0, 0, 0.5765]], "relaxed_in": "r²SCAN", "starting_structure": "a calculated one from the Alexandria database"}, "ground_state": {"method": "r²SCAN", "program": "our DFT code", "energy_above_hull_meV_per_atom": 45, "magnetic_order": "none"}, "notes_on_the_results": {"notes": ["Within 1.5 eV of the Fermi level the density of states, per eV and atom and averaged over about 0.1 eV, is highest (2.01) at the lower end of that range. Within 1.5 eV of the Fermi level it is lowest (0.10) at −0.90 eV."]}, "run_times": {"this_property": ["Our DFT code, r²SCAN single point with density of states, 2 runs (10 atoms, 6×6×6 k-mesh, 10×10×10 k-mesh for the density of states): 95 to 99 s each on 16 vCPUs (AMD EPYC).", "Of these, the runs added for the analysis of the shells (methods run: r²SCAN) used 26 vCPU-minutes.", "Of these, the runs added for the analysis of the Fermi level (methods run: r²SCAN) used 25 vCPU-minutes.", "A calculation may also rest on runs that weren't added for it."]}}